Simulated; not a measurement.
{"formula": "Mg6Ag2Ga", "space_group": "Immm", "property": "electric field gradients and quadrupole couplings", "method": {"name": "r²SCAN", "program": "dft", "known_error": "In our tests on 74 crystals, 83 quadrupole couplings of various elements lay typically 10% from the measured ones, and within 25% four times in five, though small ones can be far off."}, "notes": ["The gradients are for atoms at rest. Vzz is the tensor's principal value of largest size. A coupling is the size of eQVzz/h, for the isotope's tabulated quadrupole moment Q (Stone, IAEA, INDC(NDS)-0833, 2021). A site's number counts its element's sites in the structure's order."], "caution": "Some of these results are doubtful; see the notes after them.", "structure": {"cell": {"a": 8.404, "b": 8.987, "c": 9.755}, "sites": [["Mg", "8l", 0, 0.2111, 0.1634], ["Mg", "8m", 0.3103, 0, 0.2512], ["Mg", "8n", 0.3152, 0.2855, 0], ["Ag", "4e", 0.1705, 0, 0], ["Ag", "4i", 0, 0, 0.3591], ["Ga", "2b", 0, 0.5, 0.5], ["Ga", "2d", 0.5, 0, 0.5]], "relaxed_in": "r²SCAN", "starting_structure": "a calculated one from the Alexandria database"}, "values": {"sites": {"Mg1": {"Vzz_1e21_V_per_m2": -0.4, "asymmetry": 0.74, "isotope": "25Mg", "quadrupole_coupling_size_MHz": 1.91, "highest_NQR_line_MHz": 0.528}, "Mg2": {"Vzz_1e21_V_per_m2": 1.11, "asymmetry": 0.26, "isotope": "25Mg", "quadrupole_coupling_size_MHz": 5.35, "highest_NQR_line_MHz": 1.59}, "Mg3": {"Vzz_1e21_V_per_m2": -1.58, "asymmetry": 0.14, "isotope": "25Mg", "quadrupole_coupling_size_MHz": 7.6, "highest_NQR_line_MHz": 2.27}, "Ag1": {"Vzz_1e21_V_per_m2": 6.87, "asymmetry": 0.29}, "Ag2": {"Vzz_1e21_V_per_m2": null}, "Ga1": {"Vzz_1e21_V_per_m2": 2.3, "asymmetry": 0.25, "Vzz_axis": "along b", "isotope": "69Ga", "quadrupole_coupling_size_MHz": 9.51, "highest_NQR_line_MHz": 4.81}, "Ga2": {"Vzz_1e21_V_per_m2": 2.9, "asymmetry": 0.61, "Vzz_axis": "along a", "isotope": "69Ga", "quadrupole_coupling_size_MHz": 12.0, "highest_NQR_line_MHz": 6.36}}}, "ground_state": {"method": "r²SCAN", "program": "dft", "energy_above_hull_meV_per_atom": 55, "magnetic_order": "none"}, "notes_on_the_results": {"notes": ["In 10²¹ V/m², Vzz comes out as +1.22 (asymmetry 0.44) at Ag2. That isn't given as a value, since it changes much with the k-points.", "At Ga1, a coarser mesh of k-points changes the gradient by 13%.", "By Löwdin's projections, Ga1's p orbital along the axis of Vzz holds 1.17 electrons, and the two across it 1.22 each on average; Ga2's p orbital along the axis of Vzz holds 1.17 electrons, and the two across it 1.27 each on average. These counts move charge from anions to cations, so they compare only between sites with like neighbours, and to about 0.03 electron. In our tests an imbalance of under 0.2 electron followed the gradient poorly.", "At Mg1, Mg2, Mg3 and Ag1, a coarser mesh of k-points may change the gradient by up to a quarter, or by 0.04 × 10²¹ V/m² where it is small."]}, "run_times": {"this_property": ["r²SCAN single point with electric field gradients, 2 runs (18 atoms): 18 s (256 k-points) and 39 s (8×8×8 k-mesh) on 16 vCPUs (Intel Xeon).", "r²SCAN single point (18 atoms, 256 k-points): 34 s on 16 vCPUs (Intel Xeon).", "Together these used 24 vCPU-minutes."]}}